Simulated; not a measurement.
{"material": "amorphous SiO₂/largely crystalline HfO₂ with an oxide layer of 75% V and 25% Ca", "family": "dipole layers between amorphous silica and largely crystalline hafnia", "design": {"dopant": "Ca", "codopant": "V", "share": 75}, "added_cations_1e14_per_cm2": {"Ca": 1.81, "V": 5.44}, "method": "Learned potentials made this structure. NEP89 quenched the two films, and PET-MAD relaxed them, and then, with every mass set to 25 u, melted the middle of the stack at 5000 K, held it at 3200 K for 4.5 ps, cooled it to 1400 K in 9 ps and then to 100 K, and relaxed it. r²SCAN at 500 eV (PAW, Γ point, dipole correction) then relaxed it for up to 12 steps, towards 0.12 eV/Å. Atoms tagged 0 stayed where the potentials put them, and those tagged 2 moved as one body. The undoped stacks' and crystalline oxides' values were calculated beforehand in the DFT code, with the same PAW files. A threshold shift is the vacuum step of a blank, which is the same stack with a layer of HfO₂, less this stack's.", "check_against_measurements": "This method missed its check: for six elements, differences between mean shifts were 0.32 V off, where 0.25 was allowed and predicting no change gives 0.44. That supports a large change's direction, and not its size. The other quantities are unchecked. No measured shift was compared for Ca. No measured shift was compared for V.", "limits": "There is no silicon channel, gate metal or fixed charge, and the layer was put at the interface by hand. The potentials have no explicit long-range electrostatics. PET-MAD's energies favour large dipoles more than r²SCAN's do, so it probably exaggerates differences between layers. The slab's free faces can set its gap. The melt's height is fixed by an assumed volume for each oxide, which the added thickness mostly repeats.", "note": "This is one small glass. Its step scatters from glass to glass by 0.6 to 1.2 V, depending on the layer, so only the mean of many is a prediction. A state's shares are as the DFT code divides it among the atoms, and another division would give other shares.", "zero_of_the_shifts": "The blank only adds HfO₂ to HfO₂, which should shift nothing, yet its vacuum step lies 0.26 ± 0.05 V from that of the stack with no layer, for an unknown cause. So the zero of these shifts is unsure by about that much, and those from the blank were mostly more negative than the measured ones.", "threshold_shift_of_all_cells_V": {"mean": -0.392, "standard_error": 0.072, "cells": 125, "mean_from_the_stack_with_no_layer": -0.116}, "r2SCAN": {"vacuum_step_hafnia_less_silica_eV": -1.412, "slab_gap_eV": 1.88, "highest_filled_state_shares": {"O": 0.94, "Si": 0.05, "Hf": 0.0, "V": 0.0, "Ca": 0.01}, "lowest_empty_state_shares": {"O": 0.24, "Si": 0.0, "Hf": 0.01, "V": 0.75, "Ca": 0.0}, "threshold_shift_V": -0.41, "largest_force_left_eV_per_angstrom": 0.114, "dopants": {"Ca": {"effective_coordination_number": 5.1, "oxygen_bond_angstrom": 2.353, "share_of_its_oxygens_on_Si": 0.5, "share_of_its_oxygens_on_Hf": 0.0}, "V": {"effective_coordination_number": 3.74, "oxygen_bond_angstrom": 1.722, "share_of_its_oxygens_on_Si": 0.1, "share_of_its_oxygens_on_Hf": 0.35}}, "Si_O_Si_bridges": 46, "oxygens_on_one_Si": 4, "O_O_bonds": 0}, "structure_from_the_learned_potentials": {"cell_angstrom": [10.5, 10.5, 30.0], "elements": "O O Si O O O O O O Si Si Si Si O O Si O Si O O O Si Si O O Si O O Si O O O O Si O Si Si O O Si O O O O O O O O Si O O O Si O O O O Si Si Si Si O Si Si O O O O O Si O O Hf O O Hf O Hf Hf O O O Hf Hf O O Hf O Hf O Hf O O O Hf O Hf O O O O O Hf O O O O O O O O O O O O O O O O Hf O O Hf Hf O O O Hf O O Hf Hf O O O Hf O O Hf Hf O Hf Hf Hf O O O V O V O O O O O O O O O O Ca V O Ca V V O O V", "tags": "1100100101001000111011101110101010011110011010010110010101100001001110102121212121212111222222121111122122221112111121111112112222112222122121221111111111111111111111111", "positions_angstrom": [[1.472, 2.87, 12.556], [4.423, 8.579, 10.031], [0.344, 5.976, 6.35], [9.718, 9.804, 5.538], [6.473, 3.352, 10.71], [4.152, 6.838, 8.036], [7.251, 0.693, 5.422], [10.184, 4.594, 11.97], [0.529, 8.757, 7.657], [7.034, 10.031, 11.478], [0.458, 9.596, 9.029], [3.5, 6.407, 6.609], [4.296, 5.678, 11.601], [6.832, 5.11, 6.9], [0.654, 3.058, 8.081], [5.507, 4.121, 6.768], [6.939, 10.289, 9.899], [9.485, 8.382, 11.254], [7.453, 5.219, 9.211], [6.113, 8.684, 8.042], [2.278, 2.167, 10.099], [6.028, 4.374, 9.506], [9.076, 5.738, 12.2], [4.323, 5.068, 6.152], [9.636, 9.19, 9.866], [1.707, 9.395, 11.585], [5.051, 4.569, 12.596], [5.189, 3.599, 8.276], [0.835, 2.085, 9.362], [5.562, 2.706, 5.896], [7.588, 5.181, 12.273], [8.28, 10.356, 7.626], [7.592, 0.879, 12.11], [6.818, 10.139, 8.309], [4.544, 0.043, 5.506], [2.48, 1.847, 11.715], [6.508, 3.983, 12.206], [5.602, 9.618, 12.107], [9.325, 6.797, 11.003], [5.759, 1.071, 6.059], [3.595, 9.379, 7.656], [4.981, 7.071, 12.126], [4.987, 5.404, 10.158], [9.48, 6.137, 7.279], [3.899, 1.936, 12.339], [8.721, 3.647, 7.63], [3.735, 7.748, 5.647], [1.704, 9.179, 9.98], [0.486, 8.895, 6.022], [10.248, 2.382, 10.559], [0.371, 8.602, 12.141], [1.92, 6.02, 6.827], [4.563, 8.34, 8.46], [9.425, 2.369, 13.137], [1.916, 9.595, 5.578], [2.738, 5.661, 11.637], [0.292, 7.362, 5.453], [4.522, 8.517, 11.635], [7.951, 1.768, 13.375], [8.717, 0.44, 6.154], [3.476, 9.358, 6.028], [0.119, 4.393, 5.871], [10.071, 3.192, 6.865], [10.444, 3.006, 12.055], [9.642, 1.796, 6.152], [0.574, 0.648, 8.653], [3.026, 8.747, 12.24], [1.639, 0.442, 11.947], [6.824, 2.946, 13.4], [8.234, 5.179, 7.767], [8.107, 8.883, 11.911], [5.866, 0.78, 7.656], [6.609, 5.868, 23.051], [9.577, 6.481, 13.557], [4.86, 6.982, 22.76], [6.644, 6.867, 19.264], [6.608, 4.495, 24.523], [4.792, 4.19, 20.469], [1.361, 3.205, 24.151], [4.841, 5.462, 18.87], [3.111, 4.496, 24.522], [8.316, 4.982, 15.448], [8.36, 8.455, 24.147], [3.03, 1.561, 19.364], [1.362, 9.71, 22.564], [5.03, 1.161, 15.094], [8.322, 4.157, 20.439], [2.53, 3.932, 16.666], [3.109, 5.868, 23.049], [3.109, 9.745, 24.523], [10.11, 0.622, 23.047], [10.11, 4.498, 24.524], [3.11, 2.055, 24.578], [6.61, 7.304, 24.576], [1.352, 9.385, 20.428], [1.361, 4.459, 22.567], [10.038, 6.828, 19.148], [8.301, 5.533, 19.045], [4.296, 3.095, 18.565], [1.362, 7.913, 18.907], [2.432, 7.833, 14.936], [8.358, 4.46, 22.568], [8.36, 3.204, 24.151], [1.325, 5.358, 18.719], [10.11, 2.056, 24.575], [3.109, 7.304, 24.574], [4.86, 1.733, 22.76], [10.11, 7.307, 24.575], [6.41, 9.562, 16.465], [10.361, 3.529, 17.049], [8.254, 7.685, 15.398], [8.358, 9.709, 22.563], [10.129, 0.352, 20.917], [6.623, 8.325, 20.705], [3.123, 3.024, 20.816], [3.096, 0.328, 20.947], [8.359, 6.984, 22.759], [3.059, 5.617, 20.804], [6.515, 5.564, 20.907], [6.79, 1.48, 19.14], [10.109, 8.312, 20.657], [6.669, 0.327, 20.881], [10.142, 1.615, 19.342], [6.609, 0.619, 23.05], [0.59, 5.264, 15.201], [3.118, 8.352, 20.683], [10.109, 9.748, 24.517], [1.361, 8.455, 24.147], [4.859, 9.706, 22.566], [1.361, 1.736, 22.76], [8.382, 9.409, 20.44], [1.339, 4.188, 20.458], [4.861, 4.457, 22.565], [6.611, 2.054, 24.577], [6.61, 9.746, 24.522], [4.86, 8.452, 24.149], [10.18, 5.596, 20.837], [8.36, 1.735, 22.759], [3.109, 0.619, 23.051], [3.123, 6.938, 19.178], [1.359, 6.984, 22.758], [4.881, 9.479, 20.435], [10.109, 5.87, 23.051], [4.861, 3.204, 24.149], [7.819, 0.959, 14.766], [1.366, 2.722, 19.027], [1.388, 0.275, 18.946], [6.64, 7.904, 15.95], [8.457, 0.267, 18.934], [6.407, 0.736, 15.827], [5.292, 7.541, 14.93], [3.343, 5.492, 14.439], [10.112, 3.067, 20.783], [8.35, 8.01, 18.891], [10.091, 6.323, 17.079], [4.843, 0.501, 19.035], [6.455, 3.043, 20.427], [4.854, 8.031, 18.951], [3.424, 6.334, 17.07], [5.135, 4.198, 16.193], [1.477, 6.369, 13.231], [0.844, 4.756, 16.88], [8.451, 2.734, 18.976], [4.057, 3.152, 14.155], [3.639, 6.838, 15.348], [9.341, 6.16, 15.384], [6.58, 1.759, 17.133], [6.491, 6.826, 17.171], [4.069, 4.442, 17.354]]}, "structure_after_r2SCAN": {"cell_angstrom": [10.5, 10.5, 30.0], "elements": "O O Si O O O O O O Si Si Si Si O O Si O Si O O O Si Si O O Si O O Si O O O O Si O Si Si O O Si O O O O O O O O Si O O O Si O O O O Si Si Si Si O Si Si O O O O O Si O O Hf O O Hf O Hf Hf O O O Hf Hf O O Hf O Hf O Hf O O O Hf O Hf O O O O O Hf O O O O O O O O O O O O O O O O Hf O O Hf Hf O O O Hf O O Hf Hf O O O Hf O O Hf Hf O Hf Hf Hf O O O V O V O O O O O O O O O O Ca V O Ca V V O O V", "tags": "1100100101001000111011101110101010011110011010010110010101100001001110102121212121212111222222121111122122221112111121111112112222112222122121221111111111111111111111111", "positions_angstrom": [[1.299, 2.916, 12.534], [4.398, 8.575, 10.028], [0.344, 5.976, 6.35], [9.718, 9.804, 5.538], [6.451, 3.421, 10.765], [4.152, 6.838, 8.036], [7.251, 0.693, 5.422], [9.973, 4.59, 11.872], [0.529, 8.757, 7.657], [6.98, 10.111, 11.496], [0.458, 9.596, 9.029], [3.5, 6.407, 6.609], [4.207, 5.704, 11.6], [6.832, 5.11, 6.9], [0.654, 3.058, 8.081], [5.507, 4.121, 6.768], [6.929, 10.32, 9.905], [9.459, 8.461, 11.301], [7.431, 5.232, 9.21], [6.113, 8.684, 8.042], [2.21, 2.197, 10.145], [5.999, 4.399, 9.518], [8.965, 5.778, 12.273], [4.323, 5.068, 6.152], [9.636, 9.182, 9.868], [1.681, 9.424, 11.614], [4.93, 4.599, 12.614], [5.189, 3.599, 8.276], [0.794, 2.088, 9.366], [5.562, 2.706, 5.896], [7.445, 5.302, 12.372], [8.28, 10.356, 7.626], [7.368, 0.993, 12.171], [6.818, 10.139, 8.309], [4.544, 0.043, 5.506], [2.358, 1.895, 11.77], [6.413, 4.072, 12.25], [5.573, 9.614, 12.106], [9.196, 6.886, 11.125], [5.759, 1.071, 6.059], [3.595, 9.379, 7.656], [4.925, 7.078, 12.124], [4.913, 5.396, 10.165], [9.48, 6.137, 7.279], [3.763, 1.988, 12.429], [8.721, 3.647, 7.63], [3.735, 7.748, 5.647], [1.689, 9.2, 10.008], [0.486, 8.895, 6.022], [10.147, 2.35, 10.52], [0.353, 8.623, 12.173], [1.92, 6.02, 6.827], [4.563, 8.34, 8.46], [9.279, 2.399, 13.124], [1.916, 9.595, 5.578], [2.65, 5.733, 11.673], [0.292, 7.362, 5.453], [4.485, 8.529, 11.633], [7.804, 1.84, 13.44], [8.717, 0.44, 6.154], [3.476, 9.358, 6.028], [0.119, 4.393, 5.871], [10.071, 3.192, 6.865], [10.281, 3.015, 12.006], [9.642, 1.796, 6.152], [0.574, 0.648, 8.653], [3.014, 8.81, 12.265], [1.554, 0.467, 11.981], [6.701, 3.046, 13.475], [8.234, 5.179, 7.767], [8.14, 9.077, 11.978], [5.866, 0.78, 7.656], [6.341, 5.686, 23.316], [9.537, 6.374, 13.68], [4.592, 6.8, 23.025], [6.389, 6.724, 19.514], [6.34, 4.313, 24.788], [4.538, 4.033, 20.729], [1.094, 3.023, 24.416], [4.593, 5.304, 19.102], [2.843, 4.314, 24.787], [8.25, 4.777, 15.533], [8.092, 8.273, 24.412], [2.772, 1.398, 19.62], [1.095, 9.528, 22.83], [4.949, 1.106, 15.195], [8.06, 3.998, 20.692], [2.319, 3.825, 16.961], [2.841, 5.686, 23.314], [2.841, 9.563, 24.788], [9.842, 0.44, 23.312], [9.842, 4.316, 24.789], [2.842, 1.873, 24.843], [6.342, 7.123, 24.841], [1.088, 9.218, 20.691], [1.093, 4.277, 22.832], [9.778, 6.673, 19.39], [8.04, 5.378, 19.3], [4.067, 2.926, 18.808], [1.103, 7.774, 19.153], [2.367, 7.703, 15.06], [8.09, 4.278, 22.833], [8.092, 3.022, 24.416], [1.09, 5.221, 18.973], [9.842, 1.874, 24.84], [2.841, 7.122, 24.839], [4.592, 1.551, 23.026], [9.842, 7.126, 24.84], [6.32, 9.452, 16.423], [10.172, 3.428, 17.249], [8.093, 7.466, 15.522], [8.09, 9.527, 22.828], [9.862, 0.173, 21.186], [6.358, 8.158, 20.968], [2.873, 2.855, 21.067], [2.835, 0.158, 21.202], [8.091, 6.802, 23.025], [2.807, 5.449, 21.05], [6.246, 5.399, 21.16], [6.533, 1.318, 19.382], [9.852, 8.133, 20.915], [6.405, 0.164, 21.134], [9.883, 1.454, 19.62], [6.342, 0.437, 23.316], [0.47, 5.185, 15.417], [2.851, 8.176, 20.94], [9.841, 9.566, 24.782], [1.093, 8.273, 24.412], [4.592, 9.524, 22.831], [1.093, 1.554, 23.025], [8.122, 9.246, 20.707], [1.081, 4.023, 20.718], [4.593, 4.275, 22.83], [6.343, 1.873, 24.842], [6.342, 9.564, 24.787], [4.592, 8.27, 24.414], [9.925, 5.427, 21.08], [8.092, 1.554, 23.024], [2.842, 0.437, 23.316], [2.855, 6.788, 19.426], [1.092, 6.803, 23.024], [4.616, 9.318, 20.698], [9.841, 5.688, 23.316], [4.593, 3.022, 24.414], [7.694, 1.055, 14.854], [1.102, 2.57, 19.286], [1.129, 0.119, 19.226], [6.503, 7.739, 16.088], [8.192, 0.105, 19.203], [6.318, 0.668, 15.931], [5.171, 7.286, 15.089], [3.191, 5.321, 14.612], [9.853, 2.9, 21.054], [8.099, 7.861, 19.159], [9.872, 6.173, 17.289], [4.586, 0.336, 19.289], [6.192, 2.881, 20.667], [4.588, 7.879, 19.213], [3.213, 6.205, 17.27], [4.947, 4.048, 16.452], [1.414, 6.262, 13.365], [0.651, 4.656, 17.123], [8.2, 2.58, 19.235], [4.158, 3.117, 14.236], [3.499, 6.653, 15.545], [9.247, 5.983, 15.517], [6.401, 1.556, 17.348], [6.313, 6.794, 17.417], [3.872, 4.282, 17.616]]}, "run_times": ["melt and quench of 2 cells with the learned potential PET-MAD, 64 runs (169 atoms): 3,159 to 12,857 s each on 4 vCPUs (AMD EPYC, Intel Xeon).", "r²SCAN relaxation, 128 runs (169 atoms): 112 to 1,063 s each on 16 vCPUs (AMD EPYC, Intel Xeon).", "HSE06 single point, 4 runs (169 atoms): 953 to 1,256 s each on 16 vCPUs (AMD EPYC, Intel Xeon)."]}